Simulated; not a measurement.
{"formula": "LaY(PO4)2", "space_group": "P-3m1", "property": "electric field gradients and quadrupole couplings", "method": {"name": "r²SCAN", "program": "dft", "known_error": "In our tests on 74 crystals, 83 quadrupole couplings of various elements lay typically 10% from the measured ones, and within 25% four times in five, though small ones can be far off."}, "notes": ["The gradients are for atoms at rest. Vzz is the tensor's principal value of largest size. A coupling is the size of eQVzz/h, for the isotope's tabulated quadrupole moment Q (Stone, IAEA, INDC(NDS)-0833, 2021). A site's number counts its element's sites in the structure's order.", "The remaining notes are on the crystal's structure and ground state.", "The gap in r²SCAN is typically 20 to 30% too narrow, by our tests."], "values": {"sites": {"La": {"Vzz_1e21_V_per_m2": -19.9, "asymmetry": 0.0, "Vzz_axis": "along c", "isotope": "139La", "quadrupole_coupling_size_MHz": 99.3, "highest_NQR_line_MHz": 21.3}, "Y": {"Vzz_1e21_V_per_m2": -12.6, "asymmetry": 0.0}, "P": {"Vzz_1e21_V_per_m2": -2.03, "asymmetry": 0.0}, "O1": {"Vzz_1e21_V_per_m2": 6.52, "asymmetry": 0.0, "isotope": "17O", "quadrupole_coupling_size_MHz": 4.04, "highest_NQR_line_MHz": 1.21}, "O2": {"Vzz_1e21_V_per_m2": 8.04, "asymmetry": 0.44, "isotope": "17O", "quadrupole_coupling_size_MHz": 4.98, "highest_NQR_line_MHz": 1.44}}}, "structure": {"cell": {"a": 5.247, "c": 7.218}, "sites": [["La", "1a", 0, 0, 0], ["Y", "1b", 0, 0, 0.5], ["P", "2d", "1/3", "2/3", 0.2096], ["O", "2d", "1/3", "2/3", 0.9989], ["O", "6i", 0.1741, 0.8259, 0.2825]], "relaxed_in": "r²SCAN", "starting_structure": "a calculated one from the Alexandria database"}, "ground_state": {"method": "r²SCAN", "program": "dft", "energy_above_hull_meV_per_atom": 111, "magnetic_order": "none"}, "run_times": {"this_property": ["r²SCAN single point with electric field gradients (12 atoms, 240 k-points): 9 s on 4 vCPUs (AMD EPYC)."]}}